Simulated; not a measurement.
{"formula": "BaSbTeO6", "space_group": "P312", "property": "orbital make-up of the electronic states", "method": {"name": "r²SCAN, with Löwdin's projections of the states", "program": "our DFT code", "known_error": "In our tests on 61 crystals, our DFT code and VASP agreed within 0.05 eV on a centre and 1 point on a share nine times in ten, but another choice of orbitals often changes a share by 10 to 60% of itself, and typically moves a centre by 0.1 eV, or by 0.3 for an early metal's d and 0.7 for a metal's p."}, "notes": ["Our DFT code projects the states on free atoms' orbitals, made orthogonal by Löwdin's method, and our own script averages over energy, so counts and shares are approximate.", "A shell's centre is the mean energy of the middle 80% of its filled states, over all its element's atoms, and its marks are the means around their 10% and 90% points. Its count includes its share of the bonds, so a formally empty shell has one too.", "What a shell has below the lowest energy that is counted, as in the 2s bands of N, O and F, is left out, so its count can be short.", "Energies are from the Fermi level, and states are counted down to −12 eV, or −17 for Ba 5p, Sb 5s and Te 5s. A shell may have gaps between its marks, so its centre is a mean and needn't be a level. Weight in a distant band can pull a mark far out, and the centre too.", "Densities of states are of both spins, and are converged to about 5%, except beside narrow peaks and in dips. Those at the Fermi level are averaged over about 0.1 eV, so beside a steep edge they take in its tail.", "The rest of the states lies in shells that aren't named, such as most elements' outer s, or in no orbital, as between the atoms. Most metals' empty p shells aren't projected on, so their neighbours' counts and shares take in part of that weight.", "The empty d shell of Ba is projected on for the shares, and not for the counts.", "The d shell of Ba is wide enough to take in part of the neighbours' states, so its weight at the Fermi level can be too high.", "These states are calculated without spin–orbit coupling, which would split Ba 5p, Sb 5p and Te 5p.", "The remaining notes are on the crystal's structure and ground state.", "Without a U, r²SCAN can turn an insulating oxide or halide with moments into a metal.", "r²SCAN can give a metal moments that are too large, or that the real one lacks, and can choose the wrong order.", "By the formula's charges, its Sb or Te has a partly filled s shell, so in the real crystal those ions may split into two valences, and have no moments. In our tests the lowest forms of BaBiO₃, SrBiO₃ and BiO₂ had two Bi sites and no moments."], "caution": "The crystal's structure or ground state is in some doubt; see the notes after the results.", "structure": {"cell": {"a": 5.444, "c": 5.76}, "sites": [["Ba", "1a", 0, 0, 0], ["Sb", "1d", "1/3", "2/3", 0.5], ["Te", "1f", "2/3", "1/3", 0.5], ["O", "6l", 0.0079, 0.3901, 0.6963]], "relaxed_in": "r²SCAN", "starting_structure": "a calculated one from the Alexandria database"}, "values": {"filled_shells": {"Ba 5p": {"electrons_per_atom": 5.9, "centre_eV": -12.74, "lower_mark_eV": -13.0, "upper_mark_eV": -11.7}, "Sb 5s": {"electrons_per_atom": 0.7, "centre_eV": -10.13, "lower_mark_eV": -12.7, "upper_mark_eV": -8.3}, "Sb 5p": {"electrons_per_atom": 1.0, "centre_eV": -6.85, "lower_mark_eV": -8.1, "upper_mark_eV": -5.5}, "Te 5s": {"electrons_per_atom": 1.3, "centre_eV": -10.3, "lower_mark_eV": -13.1, "upper_mark_eV": -0.2}, "Te 5p": {"electrons_per_atom": 1.5, "centre_eV": -7.32, "lower_mark_eV": -8.2, "upper_mark_eV": -5.8}, "O 2p": {"electrons_per_atom": 4.9, "centre_eV": -4.69, "lower_mark_eV": -7.6, "upper_mark_eV": -3.4}}, "states_at_the_fermi_level_per_eV_per_atom": 0.32, "mean_states_per_eV_per_atom_in_ranges_from_the_fermi_level": {"−1.5 to 0 eV": 0.073, "−0.3 to 0 eV": 0.25, "0 to 0.3 eV": 0.17, "0 to 1.5 eV": 0.075}, "shares_at_the_fermi_level_percent": {"O 2p": 60, "Te 5s": 29, "Ba 5d": 2, "Sb 5s": 1, "the rest": 6}, "states_at_the_fermi_level_per_eV_per_atom_of_its_element": {"Ba 5d": 0.072, "Sb 5s": 0.039, "Sb 5p": 0.005, "Te 5s": 0.85, "Te 5p": 0.005, "O 2p": 0.29}}, "ground_state": {"method": "r²SCAN", "program": "our DFT code", "energy_above_hull_meV_per_atom": 130, "magnetic_order": "ferromagnetic", "kind_of_order_is_decided_in_this_method": false}, "notes_on_the_results": {"notes": ["Within 1.5 eV of the Fermi level the density of states, per eV and atom and averaged over about 0.1 eV, is highest (0.34) at −0.05 eV. It stays above half of that from −0.23 to +0.13 eV. Within 1.5 eV of the Fermi level it is lowest (0.000) at +1.45 eV.", "The remaining notes are on the crystal's structure and ground state.", "The magnetic order is undecided, since no order with opposed spins was tried."]}, "run_times": {"this_property": ["Our DFT code, r²SCAN single point with density of states, 2 runs (9 atoms, 384 k-points, 2,352-point k-mesh for the density of states, spin-polarised): 47 to 51 s each on 16 vCPUs (AMD EPYC).", "Of these, the runs added for the analysis of the shells (methods run: r²SCAN) used 13 vCPU-minutes.", "Of these, the runs added for the analysis of the Fermi level (methods run: r²SCAN) used 14 vCPU-minutes.", "A calculation may also rest on runs that weren't added for it."]}}